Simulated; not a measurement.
{"material": "amorphous SiO₂/largely crystalline HfO₂ with an oxide layer of 50% La and 50% Lu", "family": "dipole layers between amorphous silica and largely crystalline hafnia", "design": {"dopant": "La", "codopant": "Lu", "share": 50}, "added_cations_1e14_per_cm2": {"La": 3.63, "Lu": 3.63}, "method": "Learned potentials made this structure. NEP89 quenched the two films, and PET-MAD relaxed them, and then, with every mass set to 25 u, melted the middle of the stack at 5000 K, held it at 3200 K for 4.5 ps, cooled it to 1400 K in 9 ps and then to 100 K, and relaxed it. r²SCAN at 500 eV (PAW, Γ point, dipole correction) then relaxed it for up to 12 steps, towards 0.12 eV/Å. Atoms tagged 0 stayed where the potentials put them, and those tagged 2 moved as one body. The undoped stacks' and crystalline oxides' values were calculated beforehand in the DFT code, with the same PAW files. A threshold shift is the vacuum step of a blank, which is the same stack with a layer of HfO₂, less this stack's.", "check_against_measurements": "This method missed its check: for six elements, differences between mean shifts were 0.32 V off, where 0.25 was allowed and predicting no change gives 0.44. That supports a large change's direction, and not its size. The other quantities are unchecked. No measured shift was compared for Lu.", "limits": "There is no silicon channel, gate metal or fixed charge, and the layer was put at the interface by hand. The potentials have no explicit long-range electrostatics. PET-MAD's energies favour large dipoles more than r²SCAN's do, so it probably exaggerates differences between layers. The slab's free faces can set its gap. The melt's height is fixed by an assumed volume for each oxide, which the added thickness mostly repeats.", "note": "This is one small glass. Its step scatters from glass to glass by 0.6 to 1.2 V, depending on the layer, so only the mean of many is a prediction. A state's shares are as the DFT code divides it among the atoms, and another division would give other shares.", "zero_of_the_shifts": "The blank only adds HfO₂ to HfO₂, which should shift nothing, yet its vacuum step lies 0.26 ± 0.05 V from that of the stack with no layer, for an unknown cause. So the zero of these shifts is unsure by about that much, and those from the blank were mostly more negative than the measured ones.", "threshold_shift_of_all_cells_V": {"mean": -0.413, "standard_error": 0.068, "cells": 128, "mean_from_the_stack_with_no_layer": -0.148}, "r2SCAN": {"vacuum_step_hafnia_less_silica_eV": -1.389, "slab_gap_eV": 4.241, "highest_filled_state_shares": {"Si": 0.02, "O": 0.95, "Hf": 0.0, "Lu": 0.0, "La": 0.03}, "lowest_empty_state_shares": {"Si": 0.0, "O": 0.4, "Hf": 0.57, "Lu": 0.0, "La": 0.03}, "threshold_shift_V": -0.528, "largest_force_left_eV_per_angstrom": 0.096, "dopants": {"La": {"effective_coordination_number": 5.27, "oxygen_bond_angstrom": 2.412, "share_of_its_oxygens_on_Si": 0.65, "share_of_its_oxygens_on_Hf": 0.48}, "Lu": {"effective_coordination_number": 5.56, "oxygen_bond_angstrom": 2.206, "share_of_its_oxygens_on_Si": 0.57, "share_of_its_oxygens_on_Hf": 0.48}}, "Si_O_Si_bridges": 38, "oxygens_on_one_Si": 20, "O_O_bonds": 0}, "structure_from_the_learned_potentials": {"cell_angstrom": [10.5, 10.5, 29.0], "elements": "Si Si O O Si O Si O O O O O Si O O O Si O O O O Si O O Si O O O O O Si O O O O O O Si O O Si O O O Si O O O O O O Si O Si O O O Si O Si Si O Si Si Si Si Si O Si O Si O O O O Hf O Hf O O Hf O O Hf Hf Hf O Hf Hf O Hf O O O O O O O O Hf Hf O O O Hf Hf O Hf O O O O O Hf O O Hf Hf O O O Hf O O O O O Hf O O O Hf Hf O O O O Hf Hf Hf O O O O O Lu La O Lu La O O O O O O La La O O O Lu O Lu", "tags": "11101100101010010100111100111001100011101110011100100000011110100000011022212222111112112111122221212221221222112112221111211121112221221121212111111111111111111111", "positions_angstrom": [[0.416, 7.668, 10.998], [0.84, 6.311, 15.244], [9.63, 7.735, 9.938], [8.092, 8.083, 7.733], [0.206, 2.839, 9.061], [10.148, 7.355, 12.385], [3.524, 4.917, 7.758], [3.116, 3.634, 6.814], [3.267, 0.293, 10.779], [4.098, 6.416, 5.267], [2.428, 4.42, 11.706], [0.769, 2.7, 5.838], [2.356, 10.013, 11.925], [2.774, 8.664, 6.237], [2.64, 6.227, 7.4], [7.521, 1.388, 9.762], [5.498, 5.743, 5.899], [0.606, 4.303, 9.688], [1.29, 6.825, 5.311], [4.812, 10.078, 5.831], [5.636, 8.138, 13.01], [1.904, 5.033, 10.276], [1.228, 9.087, 11.141], [5.693, 9.926, 10.1], [6.309, 0.128, 6.025], [5.06, 5.32, 7.405], [3.961, 7.939, 15.225], [1.517, 6.578, 10.52], [3.221, 4.718, 9.349], [6.863, 2.955, 7.468], [2.055, 2.389, 6.794], [5.01, 1.726, 9.175], [8.852, 1.658, 13.754], [10.346, 6.828, 7.652], [1.585, 2.335, 8.352], [8.13, 5.674, 8.746], [0.413, 3.261, 12.813], [6.653, 3.159, 15.371], [7.973, 10.173, 11.752], [6.619, 6.899, 5.843], [1.77, 4.055, 13.183], [10.248, 1.838, 10.183], [6.816, 6.74, 11.06], [3.594, 10.123, 8.266], [2.75, 7.057, 6.006], [8.564, 4.775, 11.254], [6.206, 4.271, 10.191], [7.396, 6.438, 13.498], [6.418, 1.572, 5.266], [9.166, 7.465, 5.411], [6.034, 2.82, 13.936], [3.431, 10.082, 6.659], [10.021, 4.987, 5.9], [7.791, 7.989, 6.126], [2.642, 0.963, 6.296], [6.151, 4.342, 5.292], [6.517, 0.387, 7.61], [4.489, 8.853, 14.003], [1.551, 0.584, 12.831], [4.354, 0.234, 9.56], [6.812, 0.377, 10.848], [9.66, 3.036, 7.821], [7.422, 5.302, 10.258], [9.029, 7.041, 8.572], [10.364, 6.546, 6.041], [6.956, 3.012, 5.835], [6.589, 1.735, 8.495], [8.534, 3.008, 5.439], [9.867, 3.431, 6.246], [1.629, 5.672, 16.531], [6.054, 6.581, 12.568], [7.341, 9.453, 5.572], [6.099, 7.425, 23.728], [8.491, 9.174, 21.721], [3.291, 0.424, 23.676], [0.636, 4.103, 17.609], [5.77, 2.175, 21.917], [9.908, 0.421, 22.206], [6.098, 0.425, 23.728], [3.242, 9.176, 21.719], [5.88, 7.507, 18.362], [8.116, 3.856, 15.32], [9.441, 2.312, 17.81], [8.439, 2.369, 19.563], [2.64, 7.982, 16.746], [7.242, 9.174, 23.306], [1.237, 5.461, 13.887], [5.604, 3.704, 18.44], [4.657, 7.425, 22.202], [5.099, 10.228, 14.647], [3.265, 5.786, 19.597], [7.046, 7.46, 16.738], [6.671, 1.924, 18.793], [5.77, 5.674, 21.916], [3.241, 2.176, 21.719], [0.849, 0.422, 23.732], [3.241, 5.678, 21.719], [4.16, 2.213, 17.93], [8.539, 3.926, 23.68], [8.821, 5.674, 19.603], [1.994, 5.672, 23.306], [6.098, 3.926, 23.73], [0.519, 9.173, 21.918], [8.248, 9.155, 14.522], [7.244, 5.674, 23.307], [1.994, 2.172, 23.306], [9.715, 5.426, 17.892], [7.243, 2.174, 23.307], [0.849, 3.923, 23.734], [3.29, 3.925, 23.675], [4.79, 5.719, 18.258], [0.402, 3.326, 15.704], [8.491, 2.176, 21.722], [2.898, 2.114, 19.472], [9.423, 9.037, 17.7], [3.291, 7.425, 23.678], [9.906, 7.422, 22.207], [4.658, 3.926, 22.202], [1.789, 0.317, 19.727], [7.344, 4.266, 19.3], [4.346, 3.847, 20.074], [8.754, 8.019, 16.05], [0.519, 5.673, 21.92], [4.326, 0.412, 19.939], [2.154, 9.809, 17.275], [7.379, 7.131, 19.597], [0.518, 2.173, 21.921], [3.15, 9.292, 19.575], [9.821, 7.448, 20.119], [9.781, 3.867, 20.115], [0.85, 7.422, 23.731], [1.995, 9.171, 23.305], [9.907, 3.922, 22.207], [2.304, 7.388, 18.749], [8.54, 7.425, 23.681], [8.54, 0.423, 23.679], [4.466, 7.536, 20.137], [8.523, 8.97, 19.581], [4.658, 0.426, 22.203], [9.287, 2.099, 15.703], [5.769, 9.176, 21.916], [9.343, 0.417, 19.886], [8.491, 5.677, 21.721], [5.729, 3.826, 16.463], [1.167, 7.892, 15.376], [10.215, 1.368, 12.153], [2.164, 1.532, 15.439], [5.983, 1.232, 11.932], [6.893, 0.688, 13.798], [5.597, 0.372, 17.453], [2.003, 4.288, 19.126], [2.86, 3.191, 13.96], [3.288, 9.16, 12.93], [9.7, 6.374, 15.258], [1.576, 2.144, 17.846], [0.132, 0.641, 15.87], [4.857, 3.388, 11.8], [9.132, 4.831, 13.386], [4.373, 8.816, 17.876], [4.952, 5.479, 12.667], [7.149, 1.588, 15.887], [8.265, 8.212, 12.595], [6.777, 9.433, 18.766], [0.345, 0.327, 18.063]]}, "structure_after_r2SCAN": {"cell_angstrom": [10.5, 10.5, 29.0], "elements": "Si Si O O Si O Si O O O O O Si O O O Si O O O O Si O O Si O O O O O Si O O O O O O Si O O Si O O O Si O O O O O O Si O Si O O O Si O Si Si O Si Si Si Si Si O Si O Si O O O O Hf O Hf O O Hf O O Hf Hf Hf O Hf Hf O Hf O O O O O O O O Hf Hf O O O Hf Hf O Hf O O O O O Hf O O Hf Hf O O O Hf O O O O O Hf O O O Hf Hf O O O O Hf Hf Hf O O O O O Lu La O Lu La O O O O O O La La O O O Lu O Lu", "tags": "11101100101010010100111100111001100011101110011100100000011110100000011022212222111112112111122221212221221222112112221111211121112221221121212111111111111111111111", "positions_angstrom": [[0.522, 7.58, 10.959], [0.905, 6.033, 15.094], [9.649, 7.676, 9.974], [8.092, 8.083, 7.733], [0.202, 2.813, 9.055], [10.315, 7.242, 12.357], [3.524, 4.917, 7.758], [3.116, 3.634, 6.814], [3.389, 0.162, 10.786], [4.098, 6.416, 5.267], [2.507, 4.269, 11.63], [0.769, 2.7, 5.838], [2.481, 9.835, 11.876], [2.774, 8.664, 6.237], [2.64, 6.227, 7.4], [7.562, 1.327, 9.711], [5.498, 5.743, 5.899], [0.618, 4.266, 9.697], [1.29, 6.825, 5.311], [4.812, 10.078, 5.831], [5.734, 7.936, 12.941], [1.956, 4.947, 10.254], [1.273, 9.044, 11.052], [5.775, 9.784, 9.933], [6.309, 0.128, 6.025], [5.06, 5.32, 7.405], [4.052, 7.592, 15.05], [1.624, 6.516, 10.46], [3.263, 4.673, 9.327], [6.863, 2.955, 7.468], [2.055, 2.389, 6.794], [5.032, 1.676, 9.211], [8.975, 1.349, 13.564], [10.346, 6.828, 7.652], [1.585, 2.335, 8.352], [8.13, 5.674, 8.746], [0.519, 2.949, 12.663], [6.864, 2.834, 15.211], [8.095, 9.961, 11.525], [6.619, 6.899, 5.843], [1.844, 3.775, 13.055], [10.249, 1.752, 10.121], [6.853, 6.579, 11.021], [3.594, 10.123, 8.266], [2.75, 7.057, 6.006], [8.63, 4.679, 11.159], [6.277, 4.099, 10.112], [7.557, 6.266, 13.425], [6.418, 1.572, 5.266], [9.166, 7.465, 5.411], [6.28, 2.576, 13.749], [3.431, 10.082, 6.659], [10.021, 4.987, 5.9], [7.791, 7.989, 6.126], [2.642, 0.963, 6.296], [6.151, 4.342, 5.292], [6.517, 0.387, 7.61], [4.549, 8.586, 13.899], [1.722, 0.385, 12.832], [4.431, 0.15, 9.533], [6.902, 0.207, 10.709], [9.66, 3.036, 7.821], [7.45, 5.172, 10.198], [9.029, 7.041, 8.572], [10.364, 6.546, 6.041], [6.956, 3.012, 5.835], [6.589, 1.735, 8.495], [8.534, 3.008, 5.439], [9.867, 3.431, 6.246], [1.733, 5.386, 16.362], [6.165, 6.375, 12.571], [7.341, 9.453, 5.572], [6.273, 7.016, 23.469], [8.665, 8.765, 21.462], [3.465, 0.016, 23.417], [0.773, 3.676, 17.437], [5.944, 1.766, 21.658], [10.082, 0.012, 21.947], [6.272, 0.017, 23.47], [3.416, 8.767, 21.46], [5.992, 7.116, 18.126], [8.336, 3.509, 15.224], [9.63, 1.929, 17.594], [8.603, 1.971, 19.326], [2.747, 7.488, 16.591], [7.416, 8.765, 23.047], [1.264, 5.152, 13.757], [5.789, 3.289, 18.215], [4.831, 7.016, 21.943], [5.102, 9.986, 14.557], [3.455, 5.367, 19.37], [7.06, 7.286, 16.435], [6.854, 1.52, 18.546], [5.944, 5.265, 21.657], [3.415, 1.767, 21.46], [1.023, 0.013, 23.473], [3.415, 5.269, 21.46], [4.338, 1.807, 17.659], [8.713, 3.517, 23.421], [8.996, 5.268, 19.342], [2.168, 5.263, 23.048], [6.272, 3.517, 23.471], [0.693, 8.765, 21.66], [8.304, 8.962, 14.233], [7.418, 5.265, 23.048], [2.168, 1.764, 23.048], [9.84, 4.984, 17.626], [7.417, 1.765, 23.048], [1.023, 3.514, 23.476], [3.463, 3.516, 23.416], [4.953, 5.312, 18.013], [0.59, 2.959, 15.514], [8.665, 1.767, 21.463], [3.076, 1.71, 19.23], [9.44, 8.728, 17.402], [3.465, 7.016, 23.419], [10.08, 7.014, 21.948], [4.832, 3.517, 21.943], [1.923, -0.02, 19.571], [7.518, 3.843, 19.102], [4.536, 3.424, 19.834], [8.773, 7.767, 15.728], [0.693, 5.264, 21.661], [4.466, -0.0, 19.648], [2.2, 9.25, 17.314], [7.568, 6.694, 19.239], [0.692, 1.764, 21.663], [3.227, 8.907, 19.309], [9.977, 7.052, 19.856], [9.987, 3.459, 19.847], [1.024, 7.014, 23.472], [2.169, 8.763, 23.047], [10.08, 3.514, 21.948], [2.447, 6.927, 18.614], [8.714, 7.016, 23.422], [8.714, 0.014, 23.42], [4.658, 7.12, 19.888], [8.651, 8.561, 19.315], [4.832, 0.017, 21.945], [9.488, 1.713, 15.5], [5.943, 8.767, 21.657], [9.501, 0.007, 19.643], [8.665, 5.268, 21.463], [5.912, 3.52, 16.263], [1.305, 7.593, 15.197], [10.339, 1.017, 12.008], [2.385, 1.217, 15.229], [6.042, 0.946, 11.846], [7.02, 0.341, 13.649], [5.748, -0.057, 17.257], [2.196, 3.866, 18.892], [2.998, 2.94, 13.774], [3.362, 8.863, 12.799], [9.778, 6.102, 15.115], [1.755, 1.728, 17.623], [0.333, 0.267, 15.661], [4.951, 3.165, 11.76], [9.216, 4.513, 13.272], [4.473, 8.4, 17.627], [5.108, 5.236, 12.674], [7.309, 1.245, 15.699], [8.367, 7.954, 12.263], [6.848, 9.018, 18.667], [0.485, -0.062, 17.864]]}, "run_times": ["melt and quench of 2 cells with the learned potential PET-MAD, 64 runs (164 atoms): 2,017 to 5,329 s each on 4 vCPUs (AMD EPYC, Intel Xeon).", "r²SCAN relaxation, 128 runs (164 atoms): 129 to 757 s each on 16 vCPUs (AMD EPYC, Intel Xeon).", "HSE06 single point, 4 runs (164 atoms): 446 to 732 s each on 16 vCPUs (AMD EPYC, Intel Xeon)."]}